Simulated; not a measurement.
{"formula": "BaAlF6", "space_group": "R-3m", "property": "relaxed structure and formation energy", "method": {"name": "r²SCAN", "program": "dft", "known_error": "On oxides and halides in our tests, it missed measured formation enthalpies by 0.07 eV per atom and volumes by 1% on average. Its competing phases and elements may have used one too. Put on one zero, their energies agreed within 0.13 meV per atom in nine of ten, but about one magnetic run in fifty ended in another state."}, "notes": ["A learned potential took the relaxation's first steps, and DFT finished it. No distortion of lower symmetry was looked for, except any that an order of spins or orbitals brings, so the crystal may be unstable against one.", "The hull is built from a list of measured and predicted phases of these elements, in the same method. Most of those were relaxed by a learned potential and then loosely by DFT, which in a few left the potential's cell as it was.", "The formation energy is relative to bcc Ba, fcc Al and F₂ molecules.", "Our list of phases has no other structure of this formula, so none was compared.", "Without a U, r²SCAN can turn an insulating oxide or halide with moments into a metal.", "r²SCAN can give a metal moments that are too large, or that the real one lacks, and can choose the wrong order."], "caution": "Some of these results are doubtful; see the notes after them.", "values": {"formation_energy_eV_per_atom": -3.485, "energy_above_hull_meV_per_atom": 81, "cohesive_energy_eV_per_atom": 4.85, "band_gap_eV": 0.0, "states_at_fermi_level_per_eV_per_atom": 0.45, "unenhanced_sommerfeld_coefficient_mJ_per_K2_per_mol_of_atoms": 1.07, "density_g_per_cm3": 4.27, "volume_Å3_per_atom": 13.54, "magnetic_order": "ferromagnetic", "kind_of_order_is_decided_in_this_method": false, "net_moment_μB_per_formula_unit": 1.0, "dimensions_of_bonding": 3, "is_polar": false, "nearest_neighbours_Å": {"Al–F": 1.8, "Ba–F": 2.75}, "neighbours": {"Ba": "12 F (6 at 2.75 and 6 at 2.88 Å)", "Al": "6 F at 1.80 Å [AlF₆ octahedron]", "F": "1 Al at 1.80 Å and 2 Ba at 2.75 and 2.88 Å"}, "shortest_distances_of_other_pairs_Å": {"Ba–Al": 3.58}, "lowest_mixture_of_other_formulas": [{"formula": "BaAlF5", "space_group": "P2_12_12_1", "share_of_atoms": 0.875, "formation_energy_eV_per_atom": -4.069, "structure_is_from": "the Materials Project"}, {"formula": "F2", "space_group": "C2/c", "share_of_atoms": 0.125, "formation_energy_eV_per_atom": -0.048, "structure_is_from": "the Materials Project"}], "energy_above_that_mixture_meV_per_atom": 81}, "structure": {"cell": {"a": 7.244, "c": 7.151}, "sites": [["Ba", "3a", 0, 0, 0], ["Al", "3b", 0, 0, 0.5], ["F", "18h", 0.1144, 0.8856, 0.6513]], "relaxed_in": "r²SCAN", "before_relaxation": {"source": "a calculated one from the Alexandria database", "space_group": "R-3m", "cell": {"a": 7.355, "c": 7.28}, "sites": [["Ba", "3a", 0, 0, 0], ["Al", "3b", 0, 0, 0.5], ["F", "18h", 0.1141, 0.8859, 0.6506]]}}, "notes_on_the_results": {"notes": ["The states at the Fermi level are averaged over about 0.1 eV. Its bands overlap so little that this average may be what gives it most of them, so they and the Sommerfeld coefficient are only rough.", "The relaxed crystal is itself among the listed phases, one from Alexandria.", "The magnetic order is undecided, since the lowest states are too close to rank with confidence.", "Any gap is under 0.05 eV, as the valence and conduction bands touch or nearly do. They are at most 0.01 eV apart."]}, "run_times": {"relaxation_and_ground_state": ["The learned potential PET-MAD, first guess at the structure, which DFT may not use (8 atoms): 14 s on 4 vCPUs (AMD EPYC).", "r²SCAN single point, 11 runs: from 5 s (8 atoms, 160 k-points, light settings) to 25 s (8 atoms, 160 k-points, spin-polarised, light settings) on 4 vCPUs (AMD EPYC), summing to 2.2 min.", "r²SCAN single point, 5 runs (spin-polarised): from 7 s (16 atoms, 80 k-points, light settings) to 45 s (32 atoms, 252 k-points) on 16 vCPUs (AMD EPYC), summing to 87 s.", "r²SCAN relaxation, 2 runs (spin-polarised, 6 steps): 9 s (8 atoms, 325 k-points) and 76 s (32 atoms, 252 k-points) on 16 vCPUs (AMD EPYC).", "r²SCAN single point (8 atoms, 160 k-points, spin-polarised, light settings): 45 s on 4 vCPUs (AMD EPYC).", "r²SCAN single point with band energies, 2 runs (8 atoms, 1,008 k-points, spin-polarised): 7 s (bands at 4 k-points) and 23 s (bands at 273 k-points) on 16 vCPUs (AMD EPYC).", "Together these used 67 vCPU-minutes."]}}